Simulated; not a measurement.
{"formula": "YPd9Au2", "space_group": "P4/mmm", "property": "electric field gradients and quadrupole couplings", "method": {"name": "r²SCAN", "program": "dft", "known_error": "In our tests on 74 crystals, 83 quadrupole couplings of various elements lay typically 10% from the measured ones, and within 25% four times in five, though small ones can be far off."}, "notes": ["Spin–orbit coupling is left out, which can move the gradients at and beside Au. In our tests it moved some heavy elements' by next to nothing, and Bi's in Bi₂Se₃ by over half."], "caution": "Some of these results are doubtful; see the notes after them.", "values": {"sites": null}, "structure": {"cell": {"a": 4.01, "c": 12.007}, "sites": [["Y", "1a", 0, 0, 0], ["Pd", "1c", 0.5, 0.5, 0], ["Pd", "2e", 0, 0.5, 0.5], ["Pd", "2h", 0.5, 0.5, 0.3359], ["Pd", "4i", 0, 0.5, 0.1732], ["Au", "2g", 0, 0, 0.3386]], "relaxed_in": "r²SCAN", "starting_structure": "a calculated one from the Alexandria database"}, "ground_state": {"method": "r²SCAN", "program": "dft", "energy_above_hull_meV_per_atom": 18, "magnetic_order": "none"}, "notes_on_the_results": {"notes": ["The gradients are for atoms at rest. Vzz is the tensor's principal value of largest size, in 10²¹ V/m², and η its asymmetry. C_Q is the size of eQVzz/h, for ¹⁹⁷Au, which has spin 3/2 and Q = +547 mb (Stone, IAEA, INDC(NDS)-0833, 2021). A site's number counts its element's sites in the structure's order. None is given as a value, since a gradient at Au didn't settle.", "The gradient at Au didn't settle, since its Vzz of about +0.03 changes by 0.11 on a coarser mesh of k-points.", "Vzz at other sites: Y −0.48, Pd1 −11.3, Pd2 +2.33, Pd3 +2.83, Pd4 −3.47.", "At another element's site that isn't called unsure, a coarser mesh of k-points may change the gradient by up to a quarter, or by 0.04 × 10²¹ V/m² where it is small."]}, "run_times": {"this_property": ["r²SCAN single point with electric field gradients (12 atoms, 968 k-points, 800 eV cutoff): 20 s on 16 vCPUs (AMD EPYC).", "r²SCAN single point with electric field gradients (12 atoms, 432 k-points, 800 eV cutoff): 72 s on 4 vCPUs (AMD EPYC).", "Together these used 10 vCPU-minutes."]}}